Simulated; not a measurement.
{"formula": "SrMg5Ge3", "space_group": "Cmcm", "property": "band gap", "method": {"name": "HSE06, without phonons or spin–orbit coupling", "program": "dft", "known_error": "In our tests HSE06 closed several narrow gaps, of up to 0.3 eV, and an optical one of 0.75 eV. A zero can also be false where the real crystal has a lower symmetry."}, "caution": "The crystal's structure or ground state is in some doubt; see the notes after the results.", "structure": {"cell": {"a": 4.421, "b": 14.655, "c": 12.8}, "sites": [["Sr", "4c", 0, 0.1428, 0.25], ["Mg", "4a", 0, 0, 0], ["Mg", "8f", 0, 0.1944, 0.5648], ["Mg", "8f", 0, 0.449, 0.1389], ["Ge", "4c", 0, 0.9065, 0.25], ["Ge", "8f", 0, 0.3761, 0.5555]], "relaxed_in": "r²SCAN", "starting_structure": "a calculated one from the Alexandria database"}, "values": {"band_gap_eV": 0.0}, "ground_state": {"method": "r²SCAN", "program": "dft", "energy_above_hull_meV_per_atom": 65, "band_gap_eV": 0.0, "magnetic_order": "none"}, "notes_on_the_results": {"notes": ["The valence and conduction bands overlap, by at least 0.05 eV.", "The remaining notes are on the crystal's structure and ground state.", "The ground state's bands, in r²SCAN, touch or overlap only slightly, and that functional can close a real gap."]}, "run_times": {"this_property": ["HSE06 single point with band energies (18 atoms, 48 k-points, bands at 3 k-points): 38 s on 32 vCPUs (Intel Xeon)."]}}